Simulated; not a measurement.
{"step": "Si2Cl6* → SiCl2SiCl3* + Cl*", "face": "Mo₅Si₃(110)", "about": "Part of a network of reactions for the thermal atomic layer deposition of Mo5Si3 on itself. The slab was cut from the crystal at rev-vdW-DF2's lattice (a = 9.661, c = 4.905 Å), and is 6.8 Å thick, with its lowest 39% of atoms held and Si outermost. In rev-vdW-DF2 it had the lowest surface energy of 18 endings of 3 low-index faces that aren't polar, each in its smallest cell, at chemical potentials midway between those of the film's equilibria with its two neighbouring solids. In rev-vdW-DF2's tests of this slab with Cl, CO and an adatom, a finer k-mesh than the energies' moved an energy of adsorption by up to 0.01 eV (0.7%), a wider cell (where the site was the same) by 0.010 eV (0.5%), and more held layers by 0.11 eV (5.8%), where the percentages are of those energies' mean size.", "method": "Plane-wave PAW DFT in our DFT code. rev-vdW-DF2 made the structures and vibrations, from starts that learned potentials proposed, and r²SCAN+rVV10, optB88-vdW and RPBE are single points on those structures. optB88-vdW is close kin to rev-vdW-DF2, so their agreement shows little, and RPBE has no dispersion, so it binds large fragments too weakly. A star marks what is adsorbed. Each fragment is alone in its cell on a clean face, where a film that grows is crowded and rough. Energies are electronic, with no zero-point energy unless they say so. The slab is Mo30Si24, with its lowest 21 atoms held, in a cell of 1.01 nm² by 25 Å, with a dipole correction. Its k-mesh is 2×2 shifted for structures and 3×3 for energies, which are extrapolated from a Gaussian smearing of 0.2 eV. Each energy had a search for lower electronic states. rev-vdW-DF2's also tested for a magnet, and the other methods have spin only where it found one. Wavenumbers are with the slab held still, so by the reduced mass the stretch of a bond to one of its atoms is too low, by up to about half where that atom is much the lighter. Reactants and products are each at their lowest found, and apart, from runs that aren't among those timed here. For a metal complex that any cycle doses, a whole silane, H2, O2, O3 and N2O, that is only among the forms in which it lands from the gas. Free molecules and solids were relaxed in rev-vdW-DF2 too, in cells and meshes of their own, and each method has one cutoff for them and the slab. Atoms count as bonded within 1.22 times the sum of their covalent radii plus 0.1 Å, and hollows of different stacking aren't told apart.", "search": "The learned potential PET-MAD began 18 scans and 40 guesses with the bonds half made, and refined the lowest, which it also tried at 24 other places. Another learned potential climbed from 32 copies of the lowest tops. DFT tried 4 of the lowest paths, and a lower one may exist. Moves between sites and conformers are taken to be faster than the step. One calculator jumped between all these structures, which is the likely cause of any warning on its trajectory's energy.", "known_errors": ["Against 15 barriers of small molecules on Ru, Rh, Ir and NiAl, derived from measurements (three are those of functionals that match molecular beams, one of them RPBE), the mean absolute error was 0.41 eV (46% of the mean size) in rev-vdW-DF2, 0.50 (55%) in r²SCAN+rVV10, 0.35 (39%) in optB88-vdW and 0.16 (18%) in RPBE. On average rev-vdW-DF2 put the 7 from the gas 0.56 eV (77%) too low, the 5 splittings on the surface 0.29 eV (31%) too low and the 3 recombinations 0.28 eV (22%) too high. In rev-vdW-DF2, 29 differences between them of over 0.2 eV (0.87 on average) were 58% off, and 86% had the right sign. So rev-vdW-DF2 missed our pass mark (0.2 eV and 25%, with differences under 50% off and 85% right in sign). RPBE met it. Trends between faces are barely tested. No measured case had a halogen, a precursor or a large ligand, or was on Mo or a silicide.", "A random 162 steps were searched again on PET-MAD alone, about three times as hard and from another seed. In rev-vdW-DF2 its top was over 0.1 eV lower (about 14% of a typical barrier) in 24, and that much higher in 11. Only 10 of the lower ones were converged saddles that lead to the products, and those were at most 0.5 eV lower.", "As a test of the program alone, VASP made r²SCAN+rVV10 single points on the same structures for 1099 steps of smaller fragments without spin. Its barriers differed from our DFT code's by a mean 0.004 eV (0.6% of their mean size), and by at most 0.03."], "outcome": "The top is a saddle that was converged on DFT's forces, with a negative curvature along its mode. DFT relaxations from its two sides gave the structures before and after it. Those could stop at 0.05 eV/Å, so either may be a shelf and no true minimum.", "top_above_the_reactants_eV": {"rev-vdW-DF2": 0.25, "r²SCAN+rVV10": 0.33, "optB88-vdW": 0.3, "RPBE": 0.75, "range": "0.50 eV, 123% of their mean size (0.08 eV without RPBE)"}, "top_above_the_free_molecule_eV": {"rev-vdW-DF2": -0.27, "r²SCAN+rVV10": -0.22, "optB88-vdW": -0.38, "RPBE": 1.04, "range": "1.42 eV, 297% of their mean size (0.16 eV without RPBE)", "signs": "differ, but only by RPBE's"}, "reaction_energy_eV": {"rev-vdW-DF2": -2.12, "r²SCAN+rVV10": -2.05, "optB88-vdW": -1.94, "RPBE": -0.73, "range": "1.39 eV, 81% of their mean size (0.18 eV without RPBE)", "signs": "agree"}, "rates": {"about": "By transition-state theory, at kT/h over the highest in free energy of the top and the two sides, with no tunnelling, diffusion or count of equivalent paths. Where two fragments meet, a constant is per site, and is to be multiplied by both coverages. The adsorbate's atoms vibrate harmonically on a rigid slab, with imaginary modes and those under 50 cm⁻¹ raised to that, which understates the entropy of what is loosely bound.", "°C": [200, 300, 400], "forward": {"rev-vdW-DF2_zero_point_change_to_the_top_eV": -0.02, "rev-vdW-DF2_prefactor_over_the_top_at_300_°C_per_s": "8.3e+11", "log10_rate_constant_per_s": {"rev-vdW-DF2": [9.4, 9.9, 10.2], "r²SCAN+rVV10": [8.6, 9.2, 9.6], "optB88-vdW": [8.9, 9.4, 9.8], "RPBE": [4.1, 5.5, 6.4], "range": [5.3, 4.4, 3.8], "range_without_RPBE": [0.8, 0.7, 0.6]}}, "backward": {"rev-vdW-DF2_zero_point_change_to_the_top_eV": 0.0, "rev-vdW-DF2_prefactor_over_the_top_at_300_°C_per_s": "2.8e+13", "log10_rate_constant_per_s": {"rev-vdW-DF2": [-11.9, -7.4, -4.3], "r²SCAN+rVV10": [-12.0, -7.6, -4.4], "optB88-vdW": [-10.5, -6.3, -3.3], "RPBE": [-2.4, 0.4, 2.3], "range": [9.6, 8.0, 6.7], "range_without_RPBE": [1.5, 1.3, 1.1]}}, "from_the_gas": {"about": "Of an ideal gas that is trapped at every collision, and then either leaves or takes this step, on 15 sites a nm².", "collisions_per_site_and_s_at_10_Pa": [4900.0, 4500.0, 4100.0], "log10_chance_per_collision": {"rev-vdW-DF2": [-2.5, -2.8, -3.0], "r²SCAN+rVV10": [-3.1, -3.3, -3.4], "optB88-vdW": [-1.3, -1.8, -2.2], "RPBE": [-16.5, -14.3, -12.8], "range": [15.2, 12.5, 10.6], "range_without_RPBE": [1.8, 1.5, 1.2]}}}, "in_rev-vdW-DF2": {"apart": {"Si2Cl6*": "no bond to the slab", "Cl*": "Cl to 2 Mo", "SiCl2SiCl3*": "Si to 1 Si (×2); Cl to 2 Mo (×2)"}, "along_the_path": {"before": {"eV_against_the_top_on_the_structures_mesh": -0.17, "parting_Si2–Cl4_Å": 2.05, "bonded": "no bond to the slab"}, "top": {"eV_against_the_top_on_the_structures_mesh": 0.0, "parting_Si2–Cl4_Å": 2.22, "bonded": "Cl to 1 Mo"}, "after": {"eV_against_the_top_on_the_structures_mesh": -1.57, "parting_Si2–Cl4_Å": 3.96, "bonded": "Si to 1 Si; Cl to 2 Mo"}}, "at_the_top": {"bonds_to_the_slab_Å": {"Cl4–Mo(s)": [2.55]}, "own_bonds_Å": {"Cl1–Si2": 2.09, "Si2–Cl3": 2.07, "Si2–Cl4": 2.22, "Si2–Si5": 2.38, "Si5–Cl6": 2.05, "Si5–Cl7": 2.05, "Si5–Cl8": 2.05}, "bader_charge_e": -0.29, "bader_charges_e": {"Cl1": -0.71, "Si2": 1.86, "Cl3": -0.72, "Cl4": -0.69, "Si5": 2.14, "Cl6": -0.71, "Cl7": -0.74, "Cl8": -0.72}, "work_function_eV": {"clean": 4.92, "with_it": 5.15}, "d_band_centre_of_the_bonded_atoms_when_clean_eV": -0.32, "largest_move_of_a_slab_atom_Å": 0.11, "wavenumbers_cm-1": "30i 15 21 32 48 53 65 71 93 113 123 131 166 171 182 202 247 270 379 444 500 543 557 562", "structure_Å": "Cl1 0.00 0.00 4.64; Si2 1.19 0.30 2.94; Cl3 2.53 -1.28 2.96; Cl4 -0.46 -0.20 1.55; Si5 2.15 2.35 3.68; Cl6 2.81 2.09 5.61; Cl7 3.74 3.03 2.58; Cl8 0.65 3.76 3.65; Mo(s) 0.04 0.27 -0.91"}}, "notes": ["Si2Cl6* is taken as it lands from the gas, with no full bond from its Si to the slab. A form with one may be much lower, and may be the one in which it lands on another face.", "In RPBE the reactant lies above the free molecule at this structure, so that method's rates here mean little."], "run_times": ["a search for a fragment's poses with the learned potential PET-MAD (62 atoms): 687 s on 16 vCPUs (AMD EPYC).", "a search for a step's saddles with the learned potential PET-MAD (62 atoms): 1,615 s on 16 vCPUs (AMD EPYC).", "rev-vdW-DF2 search for a saddle and its ends in our DFT code, with the learned potential PET-MAD choosing the steps, 2 runs (62 atoms): 523 to 594 s each on 16 vCPUs (Intel Xeon).", "rev-vdW-DF2 relaxation of a slab in our DFT code (54 atoms): 20 s on 16 vCPUs (AMD EPYC).", "rev-vdW-DF2 single point on a slab in our DFT code, with a search for lower electronic states, 3 runs (54 to 62 atoms): 17 to 220 s each on 16 vCPUs (AMD EPYC, Intel Xeon).", "r²SCAN+rVV10 single point on a slab in our DFT code, with a search for lower electronic states, 2 runs (54 to 62 atoms): 51 to 92 s each on 16 vCPUs (AMD EPYC).", "optB88-vdW single point on a slab in our DFT code, with a search for lower electronic states, 2 runs (54 to 62 atoms): 41 to 72 s each on 16 vCPUs (Intel Xeon).", "RPBE single point on a slab in our DFT code, with a search for lower electronic states, 2 runs (54 to 62 atoms): 19 to 41 s each on 16 vCPUs (AMD EPYC, Intel Xeon).", "searches for saddles and their ends with a learned potential, and not DFT (62 atoms): 20 s on one shared H100.", "rev-vdW-DF2 force constants of an adsorbate by finite differences in our DFT code, 2 runs (62 atoms): 292 to 649 s each on 16 vCPUs (AMD EPYC, Intel Xeon)."]}